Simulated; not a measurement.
{"formula": "CaPd2Zn4", "space_group": "P4_2/mnm", "property": "plasma frequency and Fermi velocity", "method": {"name": "r²SCAN", "program": "The DFT code and BoltzTraP2 26.3.1", "known_error": "In our tests on 28 metals, its plasma frequencies missed the measured ones by 13% in the median and were mostly too high, most of all in the magnets Fe and FeSn, at 1.7 and 2.6 times the measured."}, "notes": ["BoltzTraP2 interpolated the bands from 1500 irreducible k-points. The sums over the Fermi surface are at 300 K, without spin–orbit coupling. The plasma frequency is Drude's, unscreened. All electrons are taken to have one mean free path λ, which isn't calculated. Correlations that make electrons heavier are left out."], "values": {"plasma_frequency_eV": 6.25, "rms_fermi_velocity_1e5_m_per_s": 9.31, "resistivity_times_mean_free_path_1e-16_ohm_m2": 12.1, "lowest_plasma_frequency_eV": 5.64, "highest_plasma_frequency_eV": 7.32, "resistivity_times_mean_free_path_along_best_axis_1e-16_ohm_m2": 8.79, "resistivity_times_mean_free_path_along_worst_axis_1e-16_ohm_m2": 15.0}, "structure": {"cell": {"a": 7.46, "c": 4.226}, "sites": [["Ca", "2a", 0, 0, 0], ["Pd", "4f", 0.2753, 0.2753, 0], ["Zn", "8i", 0.1431, 0.5974, 0]], "relaxed_in": "r²SCAN", "starting_structure": "a calculated one from the Alexandria database"}, "ground_state": {"method": "r²SCAN", "program": "dft", "energy_above_hull_meV_per_atom": 17, "magnetic_order": "none"}, "notes_on_the_results": {"notes": ["The plasma frequency is 5.64 eV in the ab plane and 7.32 along c, with a root mean square of 6.25. On their own k-mesh, these sums have 0.29 states per eV and atom at the Fermi level.", "The resistivity times λ is 15.0 × 10⁻¹⁶ Ω m² in the ab plane and 8.79 along c, with a harmonic mean of 12.1."]}, "run_times": {"this_property": ["r²SCAN single point with band energies (14 atoms, 180 k-points, bands at 42 k-points): 26 s on 4 vCPUs (AMD EPYC).", "r²SCAN single point with band energies, 9 runs (14 atoms, 180 k-points): from 12 s (bands at 100 k-points) to 32 s (bands at 750 k-points) on 16 vCPUs (AMD EPYC), summing to 3.2 min.", "BoltzTraP2, band interpolation and Boltzmann transport, 5 runs (14 atoms, 8 bands): from 11 s (42 irreducible k-points) to 23 s (1,500 irreducible k-points) on 4 vCPUs (AMD EPYC), summing to 74 s.", "Together these used 58 vCPU-minutes."]}}